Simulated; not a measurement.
{"formula": "PrNi2Ge2", "space_group": "I4/mmm", "property": "surface energy and work function", "of": {"face": "(1 0 1)", "terminations": ["Pr, with Ni at 0.95 Å beneath it as cut", "Ni, with Ge at 0.44 Å beneath it as cut"]}, "method": {"name": "r²SCAN on a slab", "program": "our DFT code", "known_error": "In our r²SCAN tests, work functions were 0.2 eV too low on average and up to 0.7 (37 faces of 16 crystals), and five elements' mean surface energies within 21% of measurement; compounds' are untested."}, "notes": ["The slab has no spin, so any moment that Ni would take up at the face is left out.", "The surface stress is rough: in our test on one face of a metal, it went from 0.8 to 1.9 N/m with the mesh and the thickness.", "The cut breaks 18.1 Pr–Ge (3.21 Å), 18.1 Pr–Ni (3.22 Å) and 9.0 Ni–Ge (2.36 Å) bonds per nm², for the two new faces together.", "The slab's two sides differ, so its energy and stress are their means, and any pair of numbers is in the order of the terminations.", "The slab is bare and stoichiometric. A learned potential (PET-OMat) chose its cut and starting positions, from which r²SCAN relaxed it, with its middle held. A reconstruction may have been missed, and no other thickness was tried.", "The remaining notes are on the crystal's structure and ground state.", "Pr is calculated as trivalent, with its 4f electrons held in the core, so their moment and levels are left out. Its PAW file is pslibrary's, regenerated with an added f projector that was set by agreement with VASP."], "structure": {"cell": {"a": 4.138, "c": 9.866}, "sites": [["Pr", "2a", 0, 0, 0], ["Ni", "4d", 0, 0.5, 0.25], ["Ge", "4e", 0, 0, 0.3659]], "relaxed_in": "r²SCAN", "starting_structure": "a measured one from the Crystallography Open Database", "slab": {"atoms": 20, "thickness_A": 15.3, "surface_cell": {"a": 4.14, "b": 5.74, "gamma": 111.1}}}, "values": {"mean_surface_energy_J_per_m2": 1.54, "work_function_eV": [2.23, 4.82], "mean_tensile_surface_stress_averaged_over_directions_N_per_m": 0.8, "outer_atoms_move_out_from_slab_middle_A": [{"Pr": -0.22}, {"Ni": -0.42}]}, "ground_state": {"method": "r²SCAN", "program": "our DFT code", "energy_above_hull_meV_per_atom": 0, "magnetic_order_without_4f_moments": "none"}, "notes_on_the_results": {"notes": ["Another cut of this face gives 1.52 J/m²."]}, "run_times": {"this_property": ["The learned potential PET-OMat, first guess at the structure, which DFT may not use (5 atoms): 9 s on 4 vCPUs (AMD EPYC).", "The learned potential PET-OMat, screening and relaxations of candidate slabs, 3 runs (at most 112 atoms): from 27 s (1 face) to 2.2 min (12 faces) on 16 vCPUs, summing to 3.4 min.", "Our DFT code, r²SCAN relaxation in a fixed cell, 2 runs (cell with vacuum, 5 steps): 49 s (15 atoms, 81 k-points) and 3.2 min (30 atoms, 45 k-points) on 4 vCPUs (AMD EPYC).", "Our DFT code, r²SCAN relaxation in a fixed cell, 3 runs (cell with vacuum): from 33 s (20 atoms, 81 k-points, 4 steps) to 1.8 min (40 atoms, 36 k-points, 6 steps) on 16 vCPUs, summing to 3.0 min.", "Our DFT code, r²SCAN single point, 6 runs: from 25 s (10 atoms, 1,372 k-points) to 96 s (40 atoms, 84 k-points, cell with vacuum) on 16 vCPUs, summing to 5.7 min.", "Our DFT code, r²SCAN single point, 4 runs: from 20 s (5 atoms, 14×14×14 k-mesh) to 84 s (5 atoms, 2,548 k-points) on 4 vCPUs, summing to 3.9 min.", "Together these used 3.8 vCPU-hours.", "These runs were for 5 cuts of its faces together."]}}